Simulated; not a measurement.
{"formula": "Cu6ZnGe", "space_group": "P-6m2", "property": "optical response and colour of a metal", "method": {"name": "r²SCAN", "program": "dft", "known_error": "In our tests on 21 metals, its reflectance near 633 nm missed the measured one by 4 percentage points in the median, but by 19 to 28 in copper, TiN and AuAl₂, and in an earlier test by 38 in VN."}, "notes": ["The spectrum is that of independent particles, without local fields or spin–orbit coupling. The free electrons' damping isn't calculated, but taken as 0.1 eV. The transitions between bands are smeared by 0.1 eV, and their lifetimes, which would smooth peaks and dips, are left out.", "A reflectance is a flat surface's at normal incidence, and the colour is that of its mirror reflection in daylight. They and ε are means over polarisations. The film is free-standing and has that mean ε, and the sunlight is AM1.5G. The sphere is far smaller than the wavelength, and a value for a range is a mean over photon energy.", "r²SCAN puts the filled d bands of Cu too high, so any transitions from them begin too low, in a true metal by some tenths of an eV.", "The lowest plasmon is taken as the first energy at which ε₁ rises through zero with an ε₂ under 2, or under 5 if that zero is sharp. The strongest peak of energy loss can lie far higher. Over 8 eV ε₁ often grazes zero, so the plasmon can be many eV wide, and another zero could have counted. Its energy hasn't been tested against measurement."], "structure": {"cell": {"a": 5.157, "c": 4.2}, "sites": [["Cu", "3j", 0.5018, 0.4982, 0], ["Cu", "3k", 0.8326, 0.1674, 0.5], ["Zn", "1a", 0, 0, 0], ["Ge", "1d", "1/3", "2/3", 0.5]], "relaxed_in": "r²SCAN", "starting_structure": "a calculated one from the Alexandria database"}, "values": {"unscreened_plasma_energy_of_free_electrons_eV": 7.03, "least_unscreened_plasma_energy_over_polarisations_eV": 6.51, "polarisation_of_plasmon_and_onset": "along c", "lowest_plasmon_eV": 13.87, "interband_onset_eV": null, "reflectance_percent": {"450 nm": 60, "550 nm": 62, "633 nm": 77, "650 nm": 78}, "permittivity_at_633_nm": {"ε1": -16, "ε2": 11}, "interband_ε2": {"0.5 eV": 83, "0.75 eV": 84, "1 eV": 44, "1.25 eV": 20, "1.5 eV": 11, "2 eV": 9.2, "3 eV": 8.2, "5 eV": 7.6}, "plasmonic_quality_−ε1/ε2_at_633_nm": 1.5, "colour_CIELAB": {"L*": 85, "a*": 7, "b*": 5, "C*": 9}, "sunlight_absorbed_by_an_opaque_piece_percent": 24, "daylight_through_a_10_nm_film_percent": 34, "width_of_hyperbolic_range_eV": 0.0, "absorption_of_a_small_sphere_in_water_um2_per_um3": {"400 to 700 nm": 22, "700 to 1350 nm": 2.4}, "mean_interband_ε2_from_800_to_2500_nm": 47}, "ground_state": {"method": "r²SCAN", "program": "dft", "energy_above_hull_meV_per_atom": 10, "magnetic_order": "none"}, "notes_on_the_results": {"notes": ["The free electrons' plasma energy is 7.03 eV (6.5 across c and 8.0 along c). The plasmon is given for light polarised along c, where the crystal conducts best. With the transitions between bands, the lowest plasmon lies at 13.87 eV, where that polarisation's ε₁ rises through zero and ε₂, with the free electrons' part, is 1.2.", "Up to 8 eV, the mean ε₂ of the transitions between bands has local peaks of 11 at 2.5 eV and 9.7 at 3.9 eV. For light polarised along c, the ε₂ of the transitions between bands is already over 1 at 0.3 eV, the lowest energy that is looked at, so no onset is given. A clear window, in which it stays under 1 just above the plasmon, is looked for only where the plasmon lies under 5 eV.", "At 633 nm, depending on the polarisation, it reflects 77% across c and 79% along c, a contrast of 2 points.", "Between 0.5 and 5 eV, a small sphere of it in water absorbs with its most prominent peak at 3.40 eV, where its cross-section for each volume is 59 μm² per μm³ and ε is −3.4 + 5.8i for the polarisation that absorbs most. The sphere's plasmon needs ε₁ near −3.5 and a small ε₂.", "From 3.53 eV to 3.82 eV, ε₁ is negative for one polarisation and positive for another. But to count as hyperbolic it has to be larger in size than ε₂ in both, and no such range is 0.05 eV wide. Within that stretch it comes nearest at 3.60 eV, where ε is 0.87 + 7.0i across c and −0.84 + 7.0i along c."]}, "run_times": {"this_property": ["r²SCAN single point with independent-particle optics (8 atoms, 891 k-points, 104 bands, k·p interpolation between the k-points): 82 s on 4 vCPUs (AMD EPYC)."]}}